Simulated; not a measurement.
{"formula": "Cs2Sr(TeO3)2", "space_group": "R-3m", "property": "electric field gradients and quadrupole couplings", "method": {"name": "r²SCAN", "program": "dft", "known_error": "In our tests on 74 crystals, 83 quadrupole couplings of various elements lay typically 10% from the measured ones, and within 25% four times in five, though small ones can be far off."}, "notes": ["The gradients are for atoms at rest. Vzz is the tensor's principal value of largest size. A coupling is the size of eQVzz/h, for the isotope's tabulated quadrupole moment Q (Stone, IAEA, INDC(NDS)-0833, 2021).", "Spin–orbit coupling is left out, which can move the gradients at and beside Te. In our tests it moved some heavy elements' by next to nothing, and Bi's in Bi₂Se₃ by over half.", "The remaining notes are on the crystal's structure and ground state.", "The gap in r²SCAN is typically 20 to 30% too narrow, by our tests."], "values": {"sites": {"Cs": {"Vzz_1e21_V_per_m2": -2.75, "asymmetry": 0.0, "isotope": "133Cs", "quadrupole_coupling_size_MHz": 0.228, "highest_NQR_line_MHz": 0.049}, "Sr": {"Vzz_1e21_V_per_m2": -3.5, "asymmetry": 0.0, "isotope": "87Sr", "quadrupole_coupling_size_MHz": 25.8, "highest_NQR_line_MHz": 4.3}, "Te": {"Vzz_1e21_V_per_m2": -37.5, "asymmetry": 0.0}, "O": {"Vzz_1e21_V_per_m2": 10.4, "asymmetry": 0.16, "Vzz_axis": "towards a neighbouring Te", "isotope": "17O", "quadrupole_coupling_size_MHz": 6.41, "highest_NQR_line_MHz": 1.91}}}, "structure": {"cell": {"a": 6.303, "c": 21.24}, "sites": [["Cs", "6c", 0, 0, 0.192], ["Sr", "3a", 0, 0, 0], ["Te", "6c", 0, 0, 0.3724], ["O", "18h", 0.1545, 0.8455, 0.5903]], "relaxed_in": "r²SCAN", "starting_structure": "a calculated one, made by putting other elements into a structure from the Materials Project or the Crystallography Open Database and relaxing it with the learned potential PET-OMat"}, "ground_state": {"method": "r²SCAN", "program": "dft", "energy_above_hull_meV_per_atom": 8, "magnetic_order": "none"}, "notes_on_the_results": {"notes": ["By Löwdin's projections, O's p orbital along the axis of Vzz holds 1.46 electrons, and the two across it 1.77 each on average. These counts move charge from anions to cations, so they compare only between sites with like neighbours, and to about 0.03 electron. In our tests such counts followed large changes of a gradient, but not always those of about 10%."]}, "run_times": {"this_property": ["r²SCAN single point with electric field gradients (11 atoms, 196 k-points): 17 s on 4 vCPUs (Intel Xeon).", "r²SCAN single point (11 atoms, 196 k-points): 26 s on 4 vCPUs (Intel Xeon).", "Together these used 2.9 vCPU-minutes."]}}